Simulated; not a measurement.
{"formula": "Ca2Ir4Ga3Al", "space_group": "P-4m2", "property": "Bader charges", "method": {"name": "r²SCAN, with Bader's analysis of the density", "program": "our DFT code", "known_error": "In our tests on over 100 crystals, our DFT code's and VASP's mean charges of an element differed by 0.01 e in the median, and by about 0.3 e at most, in perchlorates, where our DFT code's match a calculation with all the electrons."}, "notes": ["Sites are numbered by element in the order of the structure's list, and are given only where an element's atoms differ by 0.05 e or more.", "A Bader charge is not an oxidation state: in a salt it's usually smaller, and in an alloy it also counts how the atoms share the space.", "Our own script averages the atoms' charges, and gives any maximum of the density on a bond between two like atoms of a non-metal or metalloid to those atoms.", "Electrons between the atoms, as in an electride, count as an atom's unless the density has a maximum there.", "The values leave out spin–orbit coupling."], "structure": {"cell": {"a": 4.214, "c": 10.201}, "sites": [["Ca", "2g", 0, 0.5, 0.2374], ["Ir", "1a", 0, 0, 0], ["Ir", "1b", 0.5, 0.5, 0], ["Ir", "2g", 0, 0.5, 0.6294], ["Ga", "1c", 0.5, 0.5, 0.5], ["Ga", "2g", 0, 0.5, 0.8723], ["Al", "1d", 0, 0, 0.5]], "relaxed_in": "r²SCAN", "starting_structure": "a calculated one from the Alexandria database"}, "values": {"mean_charges_e": {"Ca": 1.45, "Ir": -1.56, "Ga": 0.47, "Al": 1.92}, "charges_of_unlike_sites_e": {"Ir1": -1.0, "Ir2": -1.0, "Ir3": -2.13, "Ga1": 0.52, "Ga2": 0.45}, "mean_basin_volumes_Å3": {"Ca": 13.2, "Ir": 26.6, "Ga": 13.8, "Al": 6.9}}, "ground_state": {"method": "r²SCAN", "program": "our DFT code", "energy_above_hull_meV_per_atom": 35, "magnetic_order": "none"}, "run_times": {"this_property": ["Our DFT code, r²SCAN single point with Bader charges (10 atoms, 486 k-points): 46 s on 4 vCPUs (AMD EPYC)."]}}